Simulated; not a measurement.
{"formula": "CoMnN2", "space_group": "R3m", "property": "magnetic ordering temperature, exchange couplings and magnons", "method": {"name": "r²SCAN linear response, with a classical Monte Carlo", "program": "The DFT code and UppASD 6.0.2"}, "notes": ["The spins are turned slightly, with all the electrons free to relax, and the energy is mapped on E = −Σ J e·e over pairs of unit vectors, so a positive J favours parallel spins.", "The Curie–Weiss temperature is much rougher than an ordering temperature, and can have the wrong sign where couplings compete.", "A coupling's neighbours are the number of such pairs that an atom of its first site has, on average.", "An element's sites are numbered as they come in the structure.", "The remaining notes are on the crystal's structure and ground state.", "r²SCAN can give a metal moments that are too large, or that the real one lacks, and can choose the wrong order.", "r²SCAN puts the magnetic metals Cr, Fe and Co too low in energy beside many of their compounds, so this crystal's energy above the hull may be too high."], "caution": "Some of these results are doubtful; see the notes after them.", "values": {"curie_temperature_K": 589, "mean_field_temperature_K": 960, "curie_weiss_temperature_K": -1460, "model_keeps_the_order": true, "magnon_bandwidth_meV": 349, "mean_spins_with_what_they_induce_μB": {"Co": 2.3, "Mn": 2.29}, "chief_couplings": [{"pair": "Co–Mn", "distance_Å": 2.95, "neighbours": 3, "spins": "opposed", "J_meV": -77.0}, {"pair": "Co–Mn", "distance_Å": 3.1, "neighbours": 3, "spins": "opposed", "J_meV": -27.7}, {"pair": "Co–Co", "distance_Å": 3.12, "neighbours": 6, "spins": "parallel", "J_meV": -23.8}, {"pair": "Co–Co", "distance_Å": 6.05, "neighbours": 6, "spins": "parallel", "J_meV": 8.3}, {"pair": "Mn–Mn", "distance_Å": 3.12, "neighbours": 6, "spins": "parallel", "J_meV": -9.9}, {"pair": "Mn–Mn", "distance_Å": 5.4, "neighbours": 6, "spins": "parallel", "J_meV": 9.8}]}, "structure": {"cell": {"a": 3.12, "c": 14.593}, "sites": [["Co", "3a", 0, 0, 0], ["Mn", "3a", 0, 0, 0.4936], ["N", "3a", 0, 0, 0.3738], ["N", "3a", 0, 0, 0.8704]], "relaxed_in": "r²SCAN", "starting_structure": "a calculated one from the Materials Project"}, "ground_state": {"method": "r²SCAN", "program": "dft", "energy_above_hull_meV_per_atom": 103, "magnetic_order": "ferrimagnetic"}, "notes_on_the_results": {"notes": ["In this calculation it is a metal. The moments on N1 (0.16 μB) and N2 (0.12 μB) count as induced, and not as spins. Induced moments are by Hirshfeld's partitioning.", "All of one atom's couplings add up to: Co +223, Mn +272 meV. In such a sum each counts as positive where it favours this order. The model fades them out between 12 and 24 Å, and each sum is of the faded ones, though the chief couplings are given whole. In the model, parallel spins lie 312 meV per spin above this order, with the structure held.", "In the model this order is stable against every small turn, so no spiral, canting or other order lies lower.", "Couplings that oppose this order cancel 44% of those that favour it. The Monte Carlo's figure is sensitive to errors in that share.", "The magnons are from linear spin-wave theory without anisotropy, and long waves travel at 83 km/s in the fastest direction and 46 in the slowest. But the long waves depend too much on distant couplings for that to be given as a value. The higher magnons would be broadened by the electrons' spin flips.", "The response is on a k-mesh of 2,048 points, with a smearing of 0.1 eV.", "A metal's distant couplings converge slowly. In our test on 142 metals of up to 16 atoms, by the force theorem, a k-mesh 1.5 times as fine, with the couplings faded out by 36 Å, changed the mean-field temperature by a median 1%. It changed those stiffnesses and magnon speeds that we would give as values by a median 3%, and one in ten by over 14%, and it reversed the order's stability against small turns in 9 of the metals.", "The remaining notes are on the crystal's structure and ground state.", "Another structure of this formula, one from our own calculations in space group I-42d, lies 51 meV per atom below the crystal."]}, "run_times": {"this_property": ["r²SCAN single point (4 atoms, 432 k-points, spin-polarised, light settings): 9 s on 4 vCPUs (Intel Xeon).", "r²SCAN single point with exchange couplings (4 atoms, 2,048 k-points, spin-polarised): 8.8 min on 4 vCPUs (Intel Xeon).", "UppASD, classical Heisenberg Monte Carlo temperature scan with the model's ground state and spin waves (2 spins and 2,826 couplings per cell, supercells of some thousands of spins): 7.5 min on 4 vCPUs (AMD EPYC).", "Together these used 66 vCPU-minutes."]}}